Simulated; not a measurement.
{"formula": "MnPd15Au4", "space_group": "P4/mmm", "property": "orbital make-up of the electronic states", "method": {"name": "r²SCAN, with Löwdin's projections of the states", "program": "our DFT code", "known_error": "In our tests on 61 crystals, our DFT code and VASP agreed within 0.05 eV on a centre and 1 point on a share nine times in ten, but another choice of orbitals often changes a share by 10 to 60% of itself, and typically moves a centre by 0.1 eV, or by 0.3 for an early metal's d and 0.7 for a metal's p."}, "notes": ["Our DFT code projects the states on free atoms' orbitals, made orthogonal by Löwdin's method, and our own script averages over energy, so counts and shares are approximate.", "A shell's centre is the mean energy of the middle 80% of its filled states, over all its element's atoms, and its marks are the means around their 10% and 90% points. Its count includes its share of the bonds, so a formally empty shell has one too.", "Energies are from the Fermi level, and states are counted down to −12 eV. A shell may have gaps between its marks, so its centre is a mean and needn't be a level. Weight in a distant band can pull a mark far out, and the centre too.", "Densities of states are of both spins, and are converged to about 5%, except beside narrow peaks and in dips. Those at the Fermi level are averaged over about 0.1 eV, so beside a steep edge they take in its tail.", "The rest of the states lies in shells that aren't named, such as most elements' outer s, or in no orbital, as between the atoms. Most metals' empty p shells aren't projected on, so their neighbours' counts and shares take in part of that weight.", "These states are calculated without spin–orbit coupling, which would split Au 5d.", "The remaining notes are on the crystal's structure and ground state.", "r²SCAN can give a metal moments that are too large, or that the real one lacks, and can choose the wrong order."], "structure": {"cell": {"a": 3.944, "c": 19.822}, "sites": [["Mn", "1a", 0, 0, 0], ["Pd", "1c", 0.5, 0.5, 0], ["Pd", "2e", 0, 0.5, 0.5], ["Pd", "2h", 0.5, 0.5, 0.1969], ["Pd", "2h", 0.5, 0.5, 0.3997], ["Pd", "4i", 0, 0.5, 0.096], ["Pd", "4i", 0, 0.5, 0.2985], ["Au", "2g", 0, 0, 0.1978], ["Au", "2g", 0, 0, 0.399]], "relaxed_in": "r²SCAN", "starting_structure": "a calculated one from the Alexandria database"}, "values": {"filled_shells": {"Mn 3d": {"electrons_per_atom": 5.4, "centre_eV": -2.8, "lower_mark_eV": -4.5, "upper_mark_eV": -0.9}, "Pd 4d": {"electrons_per_atom": 9.3, "centre_eV": -2.36, "lower_mark_eV": -4.7, "upper_mark_eV": -0.5}, "Au 5d": {"electrons_per_atom": 9.7, "centre_eV": -3.99, "lower_mark_eV": -5.3, "upper_mark_eV": -1.2}}, "states_at_the_fermi_level_per_eV_per_atom": 0.93, "mean_states_per_eV_per_atom_in_ranges_from_the_fermi_level": {"−1.5 to 0 eV": 1.8, "−0.3 to 0 eV": 1.3, "0 to 0.3 eV": 0.7, "0 to 1.5 eV": 0.37}, "shares_at_the_fermi_level_percent": {"Pd 4d": 87, "Au 5d": 4, "Mn 3d": 1, "the rest": 9}, "states_at_the_fermi_level_per_eV_per_atom_of_its_element": {"Mn 3d": 0.12, "Pd 4d": 1.07, "Au 5d": 0.16}}, "ground_state": {"method": "r²SCAN", "program": "our DFT code", "energy_above_hull_meV_per_atom": 0, "magnetic_order": "ferromagnetic"}, "notes_on_the_results": {"notes": ["Within 1.5 eV of the Fermi level the density of states, per eV and atom and averaged over about 0.1 eV, is highest (2.13) at −0.50 eV. Within 1.5 eV of the Fermi level it is lowest (0.23) at +0.85 eV."]}, "run_times": {"this_property": ["Our DFT code, r²SCAN single point with density of states (20 atoms, 243 k-points, 1,156-point k-mesh for the density of states, spin-polarised): 4.2 min on 16 vCPUs (Intel Xeon)."]}}